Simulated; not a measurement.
{"formula": "YSi3N5", "space_group": "P2_12_12_1", "property": "point defect", "of": {"defect": "interstitial H"}, "method": {"name": "r²SCAN supercell at one k-point, searched from several starting structures in PBEsol, corrected for its size, and set against HSE06's band edges", "program": "VASP 6.6.1, with our DFT code for the band edges and the permittivity, and pydefect 0.10.1 for the correction", "known_error": "Hydrogen's levels were 0.07 eV from measured ones on average in eight semiconductors, though in wide gaps it came out deep where a shallow state is also seen; formation energies were 0.5 eV off for Schottky and Frenkel pairs, nearly all in halides, and a like calculation of neutral oxygen vacancies was 0.8 eV off."}, "notes": ["Charges from +1 to −1 were calculated, in a supercell of 72 atoms whose images lie 9.1 Å apart. There, at one mean-value k-point, away from Γ, VASP relaxed eleven defect structures with PBEsol, and then, with r²SCAN, the best at each charge that the defect held. A relaxation stops, often at its first step in the second functional, once it is predicted to gain under 4 meV more in the first or 8 meV in the second, and that gain is counted. One that runs out of steps may have up to 50 meV left. The size correction (after Kumagai and Oba) uses a static permittivity of 12.4 to 17.3 by axis.", "Only its likeliest places were calculated, so a lower one may have been missed. Only the nearest neighbours are listed, so longer bonds may be left out. HSE06 often makes so wide a gap too narrow, by a few tenths of an eV or, in the widest, by over 2 eV, so levels may lie further from one edge or both than is given, and one just inside the true gap may be missed. The edges' error also passes into the formation energies of charged states, and of those with a shallow or localised carrier.", "The remaining notes are on the crystal's structure and ground state.", "The gap in r²SCAN is typically 20 to 30% too narrow, by our tests."], "caution": "Some of these results are doubtful; see the notes after them.", "values": {"host_band_gap_eV": 5.14, "stable_charges": [1, -1], "transition_levels": [{"charges": "+1/-1", "above_valence_band_eV": 3.18, "below_conduction_band_eV": 1.97}], "formation_energy_with_fermi_level_at_valence_band_top_eV": {"+1": -1.54, "-1": 4.82}, "formation_energy_with_fermi_level_in_mid_gap_eV": 1.03, "growth_for_these_energies": {"favours_the_defect": "most", "chemical_potentials_from_elements_at_0_K_eV": {"H": -0.71}, "in_equilibrium_with": ["H₂ gas at 1000 K and 1 bar"]}}, "structure": {"cell": {"a": 4.715, "b": 7.74, "c": 11.158}, "sites": [["Y", "4a", 0.0034, 0.0536, 0.3201], ["Si", "4a", 0.0039, 0.7914, 0.5824], ["Si", "4a", 0.0318, 0.6626, 0.8354], ["Si", "4a", 0.0412, 0.9634, 0.0399], ["N", "4a", 0.0782, 0.8431, 0.9163], ["N", "4a", 0.1812, 0.8819, 0.1693], ["N", "4a", 0.183, 0.7045, 0.6994], ["N", "4a", 0.2048, 0.4782, 0.9002], ["N", "4a", 0.2275, 0.1452, 0.9839]], "relaxed_in": "r²SCAN", "starting_structure": "a guess, made by putting other elements into another crystal's structure, and relaxing or resizing it with learned potentials"}, "ground_state": {"method": "r²SCAN", "program": "our DFT code", "energy_above_hull_meV_per_atom": 31, "magnetic_order": "none"}, "notes_on_the_results": {"notes": ["Aligned by the mean electrostatic potential, HSE06's valence-band top lies 0.61 eV below r²SCAN's, and its conduction-band bottom 0.21 eV above r²SCAN's, whose gap is 4.33 eV with the supercell's settings. Unless it is said below, a deep level stays put while those edges move, so its depth changes by that edge's shift.", "The level (+1/−1) takes more than one electron at once (negative U), and there the charge 0 lies 0.94 eV higher with its electron self-trapped (and its self-interaction taken out).", "At a charge of +1, it has 1 N at 1.04 Å. At a charge of −1, it has 1 Si at 1.54 Å and 1 Y at 2.02 Å.", "These further numbers aren't settled. The distortion that traps the electron costs 0.79 eV, so that its light would peak at 3.33 eV.", "With the Fermi level at the valence-band top, the formation energy is 2.58 eV at a charge of 0. By these runs that charge is never stable.", "H₂ is taken as no richer than at 1000 K and 1 bar, and all else is at 0 K. With the Fermi level less than 1.54 eV above the valence-band top, or less than 0.33 eV below the conduction-band bottom, its energy is below zero, so it would form until it had pushed the Fermi level back."]}, "run_times": {"this_property": ["Our DFT code, r²SCAN single point (36 atoms, 30 k-points): 22 s on 4 vCPUs (AMD EPYC).", "Our DFT code, HSE06 single point with band energies (36 atoms, 18 k-points, bands at 6 k-points): 3.4 min on 16 vCPUs (AMD EPYC).", "Our DFT code, r²SCAN single point with band energies (36 atoms, 72 k-points, bands at 4 k-points): 16 s on 16 vCPUs (AMD EPYC).", "Our DFT code, r²SCAN DFPT Γ-point phonons, permittivity and Born charges with their ground state (36 atoms, 30 k-points, further k-points of its own for the field's response): 2.4 min on 16 vCPUs (AMD EPYC).", "pydefect, finite-size charge corrections, 16 runs: 2 to 3 s each on 4 vCPUs, summing to 35 s.", "Its runs, timed or not, include those on the perfect crystal, and any on an element, but not those behind its hull of competing phases."]}}